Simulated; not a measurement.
{"formula": "Ca11GaP9", "space_group": "Iba2", "property": "electric field gradients and quadrupole couplings", "method": {"name": "r²SCAN", "program": "dft", "known_error": "In our tests on 74 crystals, 83 quadrupole couplings of various elements lay typically 10% from the measured ones, and within 25% four times in five, though small ones can be far off."}, "notes": ["The gradients are for atoms at rest. Vzz is the tensor's principal value of largest size. A coupling is the size of eQVzz/h, for the isotope's tabulated quadrupole moment Q (Stone, IAEA, INDC(NDS)-0833, 2021). A site's number counts its element's sites in the structure's order.", "The remaining notes are on the crystal's structure and ground state.", "The gap in r²SCAN is typically 20 to 30% too narrow, by our tests."], "caution": "Some of these results are doubtful; see the notes after them.", "values": {"sites": {"Ca1": {"Vzz_1e21_V_per_m2": -5.01, "asymmetry": 0.16, "isotope": "43Ca", "quadrupole_coupling_size_MHz": 4.94, "highest_NQR_line_MHz": 1.06}, "Ca2": {"Vzz_1e21_V_per_m2": -2.62, "asymmetry": 0.83, "isotope": "43Ca", "quadrupole_coupling_size_MHz": 2.58, "highest_NQR_line_MHz": 0.512}, "Ca3": {"Vzz_1e21_V_per_m2": -3.25, "asymmetry": 0.35, "isotope": "43Ca", "quadrupole_coupling_size_MHz": 3.2, "highest_NQR_line_MHz": 0.678}, "Ca4": {"Vzz_1e21_V_per_m2": -5.12, "asymmetry": 0.14, "isotope": "43Ca", "quadrupole_coupling_size_MHz": 5.05, "highest_NQR_line_MHz": 1.08}, "Ca5": {"Vzz_1e21_V_per_m2": -3.47, "asymmetry": 0.45, "isotope": "43Ca", "quadrupole_coupling_size_MHz": 3.42, "highest_NQR_line_MHz": 0.718}, "Ca6": {"Vzz_1e21_V_per_m2": -4.0, "asymmetry": 0.64, "isotope": "43Ca", "quadrupole_coupling_size_MHz": 3.94, "highest_NQR_line_MHz": 0.808}, "Ga": {"Vzz_1e21_V_per_m2": -2.6, "asymmetry": 0.84, "Vzz_axis": "at 89° to its shortest bond (to P)", "isotope": "69Ga", "quadrupole_coupling_size_MHz": 10.7, "highest_NQR_line_MHz": 5.97}, "P1": {"Vzz_1e21_V_per_m2": 3.45, "asymmetry": 0.06}, "P2": {"Vzz_1e21_V_per_m2": 9.2, "asymmetry": 0.6}, "P3": {"Vzz_1e21_V_per_m2": 4.84, "asymmetry": 0.47}, "P4": {"Vzz_1e21_V_per_m2": 7.21, "asymmetry": 0.26}, "P5": {"Vzz_1e21_V_per_m2": 3.02, "asymmetry": 0.41}}}, "structure": {"cell": {"a": 10.844, "b": 11.601, "c": 15.226}, "sites": [["Ca", "4a", 0, 0, 0], ["Ca", "8c", 0.0788, 0.2774, 0.0267], ["Ca", "8c", 0.0936, 0.2746, 0.3404], ["Ca", "8c", 0.1535, 0.1765, 0.6817], ["Ca", "8c", 0.1819, 0.4469, 0.5559], ["Ca", "8c", 0.185, 0.4461, 0.8138], ["Ga", "4a", 0, 0, 0.2846], ["P", "4b", 0, 0.5, 0.4331], ["P", "8c", 0.0301, 0.4073, 0.1862], ["P", "8c", 0.1288, 0.1131, 0.183], ["P", "8c", 0.1374, 0.1325, 0.8666], ["P", "8c", 0.1721, 0.1796, 0.5024]], "relaxed_in": "r²SCAN", "starting_structure": "a guess, made by putting other elements into another crystal's structure, and relaxing or resizing it with learned potentials"}, "ground_state": {"method": "r²SCAN", "program": "dft", "energy_above_hull_meV_per_atom": 0, "magnetic_order": "none"}, "notes_on_the_results": {"notes": ["By Löwdin's projections, Ga's p orbital along the axis of Vzz holds 0.71 electrons, and the two across it 0.67 each on average. These counts move charge from anions to cations, so they compare only between sites with like neighbours, and to about 0.03 electron. In our tests an imbalance of under 0.2 electron followed the gradient poorly.", "Where the asymmetry is near 1, Vzz's sign and axis say little."]}, "run_times": {"this_property": ["r²SCAN single point with electric field gradients (42 atoms, 48 k-points): 25 s on 16 vCPUs (AMD EPYC).", "r²SCAN single point (42 atoms, 48 k-points): 43 s on 16 vCPUs (Intel Xeon).", "Together these used 18 vCPU-minutes."]}}